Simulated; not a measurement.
{"formula": "TiGeSi", "space_group": "C2/c", "property": "dilute substitutional solute", "of": {"solute": "Sb"}, "method": {"name": "r²SCAN supercell, relaxed in a fixed cell and corrected for its strain", "program": "dft", "known_error": "In pure non-magnetic metals, plain r²SCAN missed 22 measured heats of solution by 0.13 eV on average and up to 0.5, 32 changes of volume by 0.6 Å³ and up to 3.8, with transition metals' the worst, and 18 bindings with a vacancy by 0.07 eV and up to 0.2, and all three heats at saturation were 0.3 to 0.7 eV too high; no compound was checked."}, "notes": ["One atom of Sb took the place of one of Si or Ge or Ti in a supercell of 48 atoms that repeats every 9.8 Å, and the atoms were relaxed in the fixed cell. Each of three unlike sites was calculated.", "No site between the atoms was calculated. Each relaxation kept its starting symmetry, so a lower form with less would have been missed. Zero-point motion and the entropy of vibrations are left out."], "structure": {"cell": {"a": 4.901, "b": 8.438, "c": 4.963, "beta": 119.43}, "sites": [["Ti", "4e", 0, 0.1237, 0.25], ["Ge", "4e", 0, 0.7927, 0.25], ["Si", "4e", 0, 0.4634, 0.25]], "relaxed_in": "r²SCAN", "starting_structure": "an ordered model of a disordered alloy, made by putting other elements into a structure from the Materials Project or the Crystallography Open Database and relaxing it with the learned potential PET-OMat"}, "values": {"replaces": "Si", "heat_of_solution_from_its_element_eV": 0.46, "chemical_potential_of_the_replaced_atom_for_that_heat_from_its_element_eV": -0.27, "heat_of_solution_at_saturation_eV": 0.46, "change_of_volume_Å3_per_solute_atom": 10.1}, "ground_state": {"method": "r²SCAN", "program": "dft", "energy_above_hull_meV_per_atom": 96, "magnetic_order": "none"}, "notes_on_the_results": {"notes": ["Its heat of solution on Si is 0.46 eV, counted from rhombohedral Sb (space group R-3m). That is for the growth of the host that favours the solute most, with a chemical potential, counted from the element at 0 K, of −0.27 eV for Si, in equilibrium with elemental Ge and solid Ti₅Ge₄ from the Materials Project. It would be 0.70 eV on Ge and 3.86 eV on Ti, in the growth that favours each. So those differences aren't site preferences. In a growth in which the host is poorest in Si, the Sb prefers the site of Si to that of Ge by 0.24 eV. In a growth in which the host is poorest in Ge, the Sb prefers the site of Si to that of Ge by 0.24 eV. In a growth in which the host is poorest in Ti, the Sb prefers the site of Si to that of Ge by 0.02 eV. None of the compounds of Sb that were calculated would form first in that growth, so the heat at saturation is the same. The higher that is, the less dissolves. The host lies 96 meV per atom above its competing phases, which set the chemical potentials. Its own atoms' are on average that much higher, and one element's may be several times that, which would shift the heats.", "Relaxing moves the nearest atoms: 2 Si by 0.15 Å outwards on average; 5 Ti by 0.05 Å outwards on average; 3 Ge by 0.10 Å outwards on average. By the cell's stress and the host's bulk modulus, each atom of Sb would swell the crystal by 10.1 Å³, or 68% of a mean atom's volume. For the fixed cell's strain, 0.04 eV has been taken off its energy there. For so large a misfit, larger cells changed the heats by up to 0.2 eV in our tests. No moment was put on the solute.", "The remaining notes are on the crystal's structure and ground state.", "Another structure of this formula, one from Alexandria in space group Cmcm, lies 40 meV per atom below the crystal."]}, "run_times": {"this_property": ["Choice of a supercell: 3 s on 16 vCPUs (AMD EPYC).", "r²SCAN single point, 9 runs: from 8 s (6 atoms, 1,536 k-points) to 2.3 min (48 atoms, 192 k-points) on 16 vCPUs (AMD EPYC), summing to 10 min.", "r²SCAN relaxation in a fixed cell, 6 runs (48 atoms, 3×3×3 k-mesh): from 33 s (4 steps) to 46 s (6 steps) on 16 vCPUs (AMD EPYC), summing to 3.8 min.", "Together these used 3.7 vCPU-hours.", "Its runs, timed or not, include those on the perfect crystal, but not any shared ones behind its elements' energies and its competing phases."]}}